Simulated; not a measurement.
{"material": "amorphous Ta₀.₉Si₀.₁O₂.₄₅ on 4H-SiC", "family": "amorphous insulators on GaN and silicon carbide", "design": {"channel": "4H-SiC", "host": "Ta", "guest": "Si", "share": 0.1, "nitrogen": 0}, "what": "one cell of amorphous Ta₀.₉Si₀.₁O₂.₄₅", "formula": "Ta26O71Si3", "method": "Quenched from the melt with the learned potential PET-MAD, which also gave the vibrations, and relaxed with its cell in r²SCAN (our DFT code). The gap with vibrations is from one snapshot, so its difference from the gap at rest is noisy. A gap is at Γ. It passes over one filled level for every 20 anions, and up to as many empty ones that are spread over fewer than ten atoms. The optical permittivity is from r²SCAN in VASP.", "check_against_measurements": {"summary": "Barriers for holes were compared with 18 photoemission values from three groups, mostly of simple oxides on GaN. A change of insulator within one group's values was 0.63 eV off, against 1.03 eV for predicting no change, but among the metal oxides alone it was hardly better than predicting no change. Barriers for electrons failed the same check (1.6 eV off, no better than no change), and oxynitrides, the interface's own dipole and the other properties are unchecked.", "properties": {"barrier for holes": {"bar": "missed, with an error in a change of 0.63 eV, where 0.5 was allowed and predicting no change gives 1.03", "least_change_taken_as_resolved": "0.65 eV"}}, "failed": {"barrier for electrons": "an error in a change of 1.63 eV, against a bar of 0.50 and 1.60 for predicting no change"}}, "known_limit": "Against 12 measured cases on GaN and SiC, ten of this method's conduction edges were within about 0.8 eV, as often high as low. MgO's was about 3 eV too low, and that of an oxide of Al and Ti 1.5 eV too high. So a change in the barrier for electrons between insulators was no better than predicting none.", "caveats": ["By our own rule, a cell is partly crystallised if its cations' strongest Bragg peak is over half a perfect crystal's. Glassy ones have 0.15 to 0.4 of it, and some lie between.", "The hybrid's gaps of these glasses can miss those of real films by about 2 eV either way. Silica's is 9.9 eV against a measured 8.9 (Afanas'ev and Stesmans, 2000), and MgO's barriers on GaN are 2.3 eV for holes and 0.1 for electrons, against a measured 1.2 and 2.8 (Supardan and colleagues, 2019)."], "quench_ps": 14.7, "partly_crystallised": false, "density_g_cm3": 5.889, "optical_permittivity_zz": 3.378, "gap_ev": {"r2scan": 3.999, "hse06": 5.053, "dielectric_dependent_pbe0": 6.253, "dielectric_dependent_pbe0_with_vibrations": 6.063}, "cations": {"Si": {"anions_around": 4.0, "median_bond_angstrom": 1.624}, "Ta": {"anions_around": 5.231, "median_bond_angstrom": 1.93}}, "largest_force_left_ev_angstrom": 0.051, "structure_from_learned_potential": {"lattice_angstrom": [[11.838, 0.0, 0.0], [0.0, 11.838, 0.0], [0.0, 0.0, 11.838]], "sites_fractional": [["O", 0.4168, 0.0432, 0.1018], ["Ta", 0.3964, 0.4861, 0.0898], ["Ta", 0.428, 0.1826, 0.0093], ["O", 0.5471, 0.6306, 0.6535], ["Ta", 0.4436, 0.9062, 0.8107], ["O", 0.2578, 0.1634, 0.998], ["O", 0.3413, 0.6525, 0.4432], ["Ta", 0.4672, 0.7278, 0.3858], ["O", 0.0557, 0.1517, 0.9884], ["O", 0.4178, 0.0068, 0.6953], ["Ta", 0.8163, 0.4273, 0.9633], ["O", 0.7768, 0.6945, 0.639], ["O", 0.501, 0.8212, 0.501], ["O", 0.7347, 0.8282, 0.4655], ["O", 0.3018, 0.5394, 0.9698], ["Ta", 0.4979, 0.935, 0.1805], ["O", 0.1412, 0.3833, 0.1069], ["O", 0.9824, 0.439, 0.2874], ["Ta", 0.943, 0.6688, 0.5822], ["O", 0.3339, 0.2172, 0.6495], ["O", 0.5961, 0.8572, 0.7039], ["Ta", 0.8575, 0.9434, 0.4948], ["O", 0.3108, 0.9496, 0.8984], ["O", 0.7656, 0.0336, 0.9174], ["O", 0.4106, 0.7476, 0.8231], ["O", 0.2053, 0.3374, 0.8429], ["O", 0.5988, 0.2586, 0.3275], ["O", 0.9878, 0.3723, 0.9227], ["O", 0.1793, 0.1137, 0.7766], ["Ta", 0.2362, 0.5489, 0.5286], ["O", 0.3006, 0.514, 0.2051], ["O", 0.0932, 0.6278, 0.5426], ["O", 0.8982, 0.0177, 0.0977], ["O", 0.7836, 0.3464, 0.2334], ["O", 0.631, 0.0891, 0.7296], ["O", 0.4561, 0.1656, 0.8615], ["Ta", 0.1988, 0.2781, 0.6928], ["O", 0.9008, 0.9585, 0.3459], ["Ta", 0.7957, 0.4055, 0.6559], ["O", 0.3884, 0.3349, 0.0339], ["O", 0.3948, 0.4696, 0.5519], ["O", 0.0515, 0.2321, 0.6456], ["O", 0.7944, 0.5778, 0.9016], ["Ta", 0.623, 0.1183, 0.3972], ["Ta", 0.7491, 0.6914, 0.3426], ["O", 0.9902, 0.7241, 0.7447], ["O", 0.5081, 0.5971, 0.0558], ["Ta", 0.5055, 0.4704, 0.6567], ["Ta", 0.495, 0.1605, 0.6815], ["O", 0.9518, 0.8246, 0.5497], ["Ta", 0.1311, 0.4948, 0.2401], ["O", 0.5319, 0.0156, 0.3227], ["O", 0.5702, 0.2085, 0.0877], ["Ta", 0.6312, 0.3241, 0.1805], ["O", 0.0953, 0.6303, 0.2006], ["O", 0.762, 0.8095, 0.8555], ["Ta", 0.1161, 0.3077, 0.9741], ["O", 0.8244, 0.259, 0.5979], ["O", 0.6825, 0.4112, 0.0396], ["O", 0.9757, 0.0521, 0.5392], ["O", 0.7826, 0.5605, 0.2599], ["O", 0.9286, 0.1399, 0.8121], ["Ta", 0.6364, 0.7442, 0.5915], ["Ta", 0.3185, 0.62, 0.8301], ["O", 0.8265, 0.2526, 0.0104], ["O", 0.654, 0.9432, 0.1495], ["Si", 0.7891, 0.7089, 0.9441], ["O", 0.9113, 0.5062, 0.6346], ["Ta", 0.0394, 0.7711, 0.8808], ["Ta", 0.8871, 0.1208, 0.9686], ["O", 0.8699, 0.6468, 0.4394], ["Si", 0.5756, 0.7045, 0.1037], ["Ta", 0.1846, 0.0464, 0.9092], ["Ta", 0.803, 0.9673, 0.2132], ["O", 0.896, 0.4796, 0.0916], ["O", 0.6647, 0.4578, 0.5936], ["O", 0.8264, 0.987, 0.6829], ["O", 0.193, 0.4097, 0.6102], ["Ta", 0.7078, 0.9549, 0.7911], ["O", 0.4941, 0.8109, 0.0757], ["O", 0.9228, 0.7331, 0.9824], ["Ta", 0.9197, 0.1424, 0.6533], ["O", 0.1866, 0.4857, 0.393], ["O", 0.7995, 0.8025, 0.244], ["O", 0.7782, 0.3756, 0.8064], ["O", 0.067, 0.9287, 0.9016], ["Si", 0.8643, 0.4559, 0.2235], ["O", 0.7415, 0.0967, 0.2755], ["O", 0.4286, 0.5047, 0.7924], ["O", 0.5181, 0.4275, 0.1963], ["O", 0.256, 0.6116, 0.6884], ["O", 0.588, 0.7024, 0.2438], ["O", 0.5347, 0.3159, 0.6996], ["O", 0.5626, 0.9502, 0.8946], ["O", 0.1776, 0.7035, 0.8929], ["O", 0.6992, 0.7135, 0.0469], ["O", 0.7407, 0.0607, 0.4917], ["O", 0.412, 0.836, 0.2825], ["O", 0.6145, 0.6515, 0.4394], ["O", 0.5292, 0.1498, 0.5269]]}, "structure_after_r2scan": {"lattice_angstrom": [[11.701, 0.171, 0.216], [0.171, 11.955, 0.212], [0.216, 0.212, 11.953]], "sites_fractional": [["O", 0.4114, 0.0475, 0.1042], ["Ta", 0.3951, 0.4871, 0.0856], ["Ta", 0.4263, 0.1864, 0.0087], ["O", 0.5463, 0.6335, 0.6493], ["Ta", 0.4438, 0.9073, 0.8133], ["O", 0.2531, 0.1661, 0.9984], ["O", 0.3438, 0.6501, 0.4409], ["Ta", 0.4696, 0.7305, 0.3877], ["O", 0.0513, 0.15, 0.9908], ["O", 0.4174, 0.0149, 0.7041], ["Ta", 0.8196, 0.4265, 0.9638], ["O", 0.7773, 0.696, 0.6403], ["O", 0.4981, 0.8207, 0.5022], ["O", 0.7366, 0.8308, 0.4661], ["O", 0.3032, 0.5433, 0.9664], ["Ta", 0.493, 0.9378, 0.1832], ["O", 0.1385, 0.3775, 0.1107], ["O", 0.9783, 0.4214, 0.2888], ["Ta", 0.9444, 0.674, 0.5868], ["O", 0.3381, 0.2271, 0.6532], ["O", 0.5993, 0.861, 0.7032], ["Ta", 0.8585, 0.9476, 0.4882], ["O", 0.3118, 0.9501, 0.9082], ["O", 0.767, 0.0298, 0.912], ["O", 0.4067, 0.7509, 0.8138], ["O", 0.202, 0.3381, 0.8437], ["O", 0.5877, 0.2545, 0.3253], ["O", 0.987, 0.3666, 0.9301], ["O", 0.1852, 0.1167, 0.7831], ["Ta", 0.2375, 0.547, 0.5273], ["O", 0.2939, 0.5085, 0.1999], ["O", 0.0988, 0.6342, 0.5443], ["O", 0.8957, 0.0126, 0.091], ["O", 0.7755, 0.345, 0.2353], ["O", 0.6344, 0.0886, 0.7281], ["O", 0.459, 0.1719, 0.862], ["Ta", 0.198, 0.2798, 0.6966], ["O", 0.9014, 0.9579, 0.3388], ["Ta", 0.8046, 0.4075, 0.6569], ["O", 0.3844, 0.3373, 0.0309], ["O", 0.3989, 0.4701, 0.5556], ["O", 0.0632, 0.2212, 0.6366], ["O", 0.7997, 0.5785, 0.9042], ["Ta", 0.6134, 0.1146, 0.3939], ["Ta", 0.7589, 0.6892, 0.3479], ["O", 0.9885, 0.7299, 0.7422], ["O", 0.5034, 0.6033, 0.0654], ["Ta", 0.5105, 0.4728, 0.6561], ["Ta", 0.4994, 0.1645, 0.6834], ["O", 0.9533, 0.8267, 0.5445], ["Ta", 0.1262, 0.4855, 0.2457], ["O", 0.5239, 0.0159, 0.3228], ["O", 0.5682, 0.2065, 0.0845], ["Ta", 0.6284, 0.3166, 0.1759], ["O", 0.0801, 0.6182, 0.2059], ["O", 0.7647, 0.8068, 0.855], ["Ta", 0.1202, 0.3028, 0.9815], ["O", 0.8323, 0.2602, 0.602], ["O", 0.6804, 0.4097, 0.0385], ["O", 0.9727, 0.0558, 0.5254], ["O", 0.7877, 0.5576, 0.2702], ["O", 0.9332, 0.1377, 0.8073], ["Ta", 0.6355, 0.7503, 0.5919], ["Ta", 0.3189, 0.6228, 0.824], ["O", 0.8185, 0.247, 0.0051], ["O", 0.6518, 0.9431, 0.1511], ["Si", 0.7912, 0.7065, 0.9464], ["O", 0.919, 0.5084, 0.6345], ["Ta", 0.0366, 0.777, 0.8749], ["Ta", 0.885, 0.1182, 0.9618], ["O", 0.88, 0.6502, 0.4417], ["Si", 0.5726, 0.7066, 0.1096], ["Ta", 0.1816, 0.0467, 0.915], ["Ta", 0.8011, 0.9645, 0.2102], ["O", 0.891, 0.4741, 0.0938], ["O", 0.6743, 0.4645, 0.5947], ["O", 0.8328, 0.9877, 0.6818], ["O", 0.1882, 0.413, 0.6136], ["Ta", 0.7114, 0.9532, 0.7912], ["O", 0.4926, 0.8166, 0.0812], ["O", 0.9242, 0.7314, 0.9821], ["Ta", 0.9276, 0.1395, 0.6481], ["O", 0.1848, 0.4864, 0.3961], ["O", 0.8028, 0.8018, 0.2445], ["O", 0.7822, 0.3835, 0.8075], ["O", 0.0652, 0.9323, 0.897], ["Si", 0.8608, 0.4488, 0.2259], ["O", 0.7354, 0.0937, 0.2699], ["O", 0.4353, 0.5052, 0.7932], ["O", 0.5123, 0.4192, 0.1909], ["O", 0.2594, 0.6082, 0.6862], ["O", 0.5859, 0.7028, 0.2473], ["O", 0.5439, 0.3162, 0.6934], ["O", 0.5635, 0.946, 0.8936], ["O", 0.1749, 0.7051, 0.886], ["O", 0.6986, 0.7114, 0.0497], ["O", 0.7345, 0.0582, 0.4866], ["O", 0.4075, 0.84, 0.2882], ["O", 0.6215, 0.6564, 0.4422], ["O", 0.5252, 0.1485, 0.5286]]}, "run_times": ["r²SCAN and HSE06 on the channel's crystal in our DFT code (8 atoms): 8 s on 16 vCPUs (Intel Xeon).", "melt, quench and vibrations of the glass with PET-MAD, 6 runs (100 atoms): 1,555 to 1,980 s each on 4 vCPUs (AMD EPYC).", "r²SCAN relaxation of the glass in our DFT code, 6 runs (100 atoms): 198 to 371 s each on 16 vCPUs (AMD EPYC, Intel Xeon).", "levels of the glass in our DFT code, once with HSE06 and twice with dielectric-dependent PBE0, 6 runs (100 atoms): 230 to 503 s each on 16 vCPUs (AMD EPYC, Intel Xeon).", "melt and quench of the insulator on the channel with PET-MAD, 10 runs (273 atoms): 655 to 1,589 s each on 16 vCPUs (AMD EPYC, Intel Xeon).", "r²SCAN relaxation of the stack in our DFT code, 10 runs (369 atoms): 170 to 363 s each on 16 vCPUs (AMD EPYC, Intel Xeon)."]}